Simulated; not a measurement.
{"formula": "Ba2InSbS5", "space_group": "Cmc2_1", "property": "Pockels effect", "method": {"name": "r²SCAN perturbation theory for χ⁽²⁾, the Raman tensors and the Born charges, and r²SCAN+rVV10 finite displacements for the vibrations at Γ, in a clamped cell at 0 K and at low optical frequency", "program": "The DFT code, with our own scripts for combining those by Veithen, Gonze and Ghosez's formula", "known_error": "In our tests of χ⁽²⁾, from which the electrons' part follows, on CdTe, ZnGeP₂, GaAs and ZnO, whose gaps in r²SCAN are under 1.5 eV, the largest entries were 1.2, 1.2, 1.35 and 3.2 times those measured with infrared light (ZnO's by Zu et al., arXiv:2304.14532), and a smaller entry was far rougher."}, "notes": ["The electrons' response keeps r²SCAN's own gap, which is about 1.6 eV on its k-mesh, though a mesh can miss the band edges. The electrons' part of r doesn't rest on the vibrations, and is given for its own best directions.", "The values leave out spin–orbit coupling.", "The remaining notes are on the crystal's structure and ground state.", "The gap in r²SCAN+rVV10 is typically 20 to 30% too narrow, by our tests."], "values": {"largest_r_pm_per_V": null, "largest_n3r_pm_per_V": null, "largest_n3r_over_the_permittivity_along_the_field_pm_per_V": null, "largest_electrons_part_pm_per_V": 0.81, "refractive_indices_for_light_polarised": {"along a": 2.734, "along b": 2.439, "along c": 2.438}}, "structure": {"cell": {"a": 4.148, "b": 18.252, "c": 12.728}, "sites": [["Ba", "4a", 0, 0.1127, 0], ["Ba", "4a", 0, 0.131, 0.3808], ["In", "4a", 0, 0.4413, 0.2404], ["Sb", "4a", 0, 0.2189, 0.6664], ["S", "4a", 0, 0.0419, 0.6339], ["S", "4a", 0, 0.2833, 0.0289], ["S", "4a", 0, 0.3131, 0.3197], ["S", "4a", 0, 0.3528, 0.6877], ["S", "4a", 0, 0.4959, 0.909]], "relaxed_in": "r²SCAN+rVV10", "starting_structure": "a calculated one from the Alexandria database"}, "ground_state": {"method": "r²SCAN+rVV10", "program": "dft", "energy_above_hull_meV_per_atom": 10, "magnetic_order": "none"}, "notes_on_the_results": {"notes": ["No r is given. A vibration at Γ is imaginary, at 72i cm⁻¹, so in r²SCAN+rVV10 the crystal would distort, unless zero-point motion or heat holds it. The ions' response is given only at a minimum. That vibration's kinetic energy is 58% Sb and 39% S. Moving the atoms along the vibration at 72i cm⁻¹ would lower the space group to Cc."]}, "run_times": {"this_property": ["r²SCAN DFPT Raman tensors and χ⁽²⁾ with their ground state (18 atoms, 20 k-points, 160-point k-mesh for the density and further k-points of its own for the field's response): 3.4 min on 16 vCPUs (AMD EPYC).", "r²SCAN+rVV10 finite-difference Γ-point phonons with their ground state (18 atoms, 40 k-points): 2.3 min on 16 vCPUs (AMD EPYC).", "r²SCAN DFPT permittivity and Born charges with their ground state (18 atoms, 40 k-points, further k-points of its own for the field's response): 44 s on 16 vCPUs (AMD EPYC).", "Together these used 1.7 vCPU-hours."]}}